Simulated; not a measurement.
{"formula": "La9Ru4In5", "space_group": "I4/mmm", "property": "plasma frequency and Fermi velocity", "method": {"name": "r²SCAN", "program": "The DFT code and BoltzTraP2 26.3.1", "known_error": "In our tests on 28 metals, its plasma frequencies missed the measured ones by 13% in the median and were mostly too high, most of all in the magnets Fe and FeSn, at 1.7 and 2.6 times the measured."}, "notes": ["BoltzTraP2 interpolated the bands from 349 irreducible k-points. The sums over the Fermi surface are at 300 K, without spin–orbit coupling. The plasma frequency is Drude's, unscreened. All electrons are taken to have one mean free path λ, which isn't calculated. Correlations that make electrons heavier are left out."], "structure": {"cell": {"a": 10.884, "c": 8.368}, "sites": [["La", "2a", 0, 0, 0], ["La", "16n", 0, 0.2788, 0.3011], ["Ru", "8i", 0.3484, 0, 0], ["In", "2b", 0, 0, 0.5], ["In", "8h", 0.2196, 0.2196, 0]], "relaxed_in": "r²SCAN", "starting_structure": "a calculated one from the Open Quantum Materials Database"}, "values": {"plasma_frequency_eV": 2.22, "rms_fermi_velocity_1e5_m_per_s": 2.71, "resistivity_times_mean_free_path_1e-16_ohm_m2": 29.2, "lowest_plasma_frequency_eV": 2.04, "highest_plasma_frequency_eV": 2.55, "resistivity_times_mean_free_path_along_best_axis_1e-16_ohm_m2": 26.1, "resistivity_times_mean_free_path_along_worst_axis_1e-16_ohm_m2": 31.0}, "ground_state": {"method": "r²SCAN", "program": "dft", "energy_above_hull_meV_per_atom": 0, "magnetic_order": "none"}, "notes_on_the_results": {"notes": ["The plasma frequency is 2.04 eV in the ab plane and 2.55 along c, with a root mean square of 2.22. On their own k-mesh, these sums have 0.71 states per eV and atom at the Fermi level.", "The resistivity times λ is 31.0 × 10⁻¹⁶ Ω m² in the ab plane and 26.1 along c, with a harmonic mean of 29.2."]}, "run_times": {"this_property": ["r²SCAN single point with band energies, 7 runs (18 atoms, 96 k-points): from 15 s (bands at 27 k-points) to 1.8 min (bands at 320 k-points) on 16 vCPUs, summing to 5.9 min.", "BoltzTraP2, band interpolation and Boltzmann transport, 4 runs (18 atoms, 9 bands): from 2 s (27 irreducible k-points) to 4 s (349 irreducible k-points) on 4 vCPUs (AMD EPYC), summing to 12 s.", "Together these used 95 vCPU-minutes."]}}